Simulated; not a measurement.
{"formula": "Sc2CuGa8", "space_group": "P4/mmm", "property": "relaxed structure and formation energy", "method": {"name": "r²SCAN", "program": "dft", "known_error": "On alloys and other crystals with few anions or none in our tests, it missed measured formation enthalpies by 0.05 eV per atom and volumes by 1.5% on average. Its competing phases and elements may have used any of our builds. Put on one zero, their energies agreed within 0.13 meV per atom in nine of ten, but about one magnetic run in fifty ended in another state."}, "notes": ["A learned potential took the relaxation's first steps, and DFT finished it. No distortion of lower symmetry was looked for, except any that an order of spins or orbitals brings, so the crystal may be unstable against one.", "The hull is built from a list of measured and predicted phases of these elements, in the same method. Most of those were relaxed by a learned potential and then loosely by DFT, which in a few left the potential's cell as it was.", "In our tests the cohesive energies of 22 transition metals missed by 0.4 eV per atom on average, and a compound carries its elements' errors in proportion.", "The states at the Fermi level are averaged over about 0.1 eV.", "A label such as Ga1 counts that element's sites, in the structure's order.", "The formation energy is relative to hcp Sc (ferromagnetic in r²SCAN, unlike the real metal; the moments lower that metal by about 40 meV per Sc atom), fcc Cu and α-Ga.", "Our list of phases has no other structure of this formula, so none was compared."], "structure": {"cell": {"a": 4.177, "c": 10.546}, "sites": [["Sc", "2g", 0, 0, 0.3135], ["Cu", "1a", 0, 0, 0], ["Ga", "2e", 0, 0.5, 0.5], ["Ga", "2h", 0.5, 0.5, 0.3066], ["Ga", "4i", 0, 0.5, 0.128]], "relaxed_in": "r²SCAN", "before_relaxation": {"source": "a calculated one from the Alexandria database", "space_group": "P4/mmm", "cell": {"a": 4.216, "c": 10.733}, "sites": [["Sc", "2g", 0, 0, 0.3122], ["Cu", "1a", 0, 0, 0], ["Ga", "2e", 0, 0.5, 0.5], ["Ga", "2h", 0.5, 0.5, 0.3069], ["Ga", "4i", 0, 0.5, 0.1287]]}}, "values": {"formation_energy_eV_per_atom": -0.382, "energy_above_hull_meV_per_atom": 18, "cohesive_energy_eV_per_atom": 3.53, "band_gap_eV": 0.0, "states_at_fermi_level_per_eV_per_atom": 0.34, "unenhanced_sommerfeld_coefficient_mJ_per_K2_per_mol_of_atoms": 0.81, "density_g_per_cm3": 6.42, "volume_Å3_per_atom": 16.73, "magnetic_order": "none", "dimensions_of_bonding": 3, "is_polar": false, "nearest_neighbours_Å": {"Cu–Ga": 2.49, "Ga–Ga": 2.7, "Sc–Ga": 2.86}, "neighbours": {"Sc": "12 Ga (4 at 2.86, 4 at 2.87 and 4 at 2.95 Å) and 1 Cu at 3.31 Å", "Cu": "8 Ga at 2.49 Å and 2 Sc at 3.31 Å", "Ga1": "4 Sc at 2.87 Å and 8 Ga (4 at 2.92 and 4 at 2.95 Å) [cuboctahedron]", "Ga2": "8 Ga (4 at 2.81 and 4 at 2.92 Å) and 4 Sc at 2.95 Å [cuboctahedron]", "Ga3": "2 Cu at 2.49 Å, 7 Ga (1 at 2.70, 2 at 2.81 and 4 at 2.95 Å) and 2 Sc at 2.86 Å"}, "shortest_distances_of_other_pairs_Å": {"Sc–Sc": 3.93}, "lowest_mixture_of_other_formulas": [{"formula": "ScGa3", "space_group": "Pm-3m", "share_of_atoms": 0.727, "formation_energy_eV_per_atom": -0.513, "structure_is_from": "the Materials Project"}, {"formula": "CuGa2", "space_group": "Fm-3m", "share_of_atoms": 0.273, "formation_energy_eV_per_atom": -0.099, "structure_is_by_analogy": true}], "energy_above_that_mixture_meV_per_atom": 18}, "notes_on_the_results": {"notes": ["The CuGa₂ in the mixture lies 21 meV per atom below a measured form, which is in space group P4/mmm (COD 1524302).", "The relaxed crystal is itself among the listed phases, one from Alexandria.", "No lower state came from starting with parallel or opposed spins."]}, "run_times": {"relaxation_and_ground_state": ["The learned potential PET-MAD, first guess at the structure, which DFT may not use (11 atoms): 13 s on 4 vCPUs (Intel Xeon).", "r²SCAN single point, 10 runs: from 5 s (11 atoms, 216 k-points, light settings) to 73 s (22 atoms, 98 k-points, spin-polarised, light settings) on 4 vCPUs, summing to 3.5 min.", "r²SCAN single point, 2 runs (spin-polarised, light settings): 8 s (11 atoms, 196 k-points) and 14 s (22 atoms, 108 k-points) on 16 vCPUs (AMD EPYC).", "r²SCAN relaxation (11 atoms, 196 k-points, 5 steps): 29 s on 4 vCPUs (Intel Xeon Platinum 8175M).", "r²SCAN single point with band energies (11 atoms, 256 k-points, bands at 126 k-points): 8 s on 16 vCPUs (AMD EPYC).", "Together these used 25 vCPU-minutes."]}}